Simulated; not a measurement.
{"formula": "CrP3O9", "space_group": "P2_1/c", "property": "a calculation that gave no result", "of": {"calculation": "magnetocrystalline anisotropy", "settings": {"functional": "r2SCAN", "self-consistent": false}}, "method": {"name": "magnetocrystalline anisotropy, for the crystal as relaxed in r²SCAN+U (U = 1 eV on Cr)", "program": "dft"}, "notes": ["The remaining notes are on the crystal's structure and ground state.", "In our tests on oxides, the gap in r²SCAN with a U missed measured ones by 0.5 eV on average, and was about as often too wide as too narrow.", "r²SCAN+U can choose the wrong magnetic order, or give one to a crystal that really has none."], "caution": "The crystal's structure or ground state is in some doubt; see the notes after the results.", "structure": {"cell": {"a": 6.249, "b": 15.288, "c": 8.342, "beta": 105.94}, "sites": [["Cr", "4e", 0.1181, 0.1371, 0.376], ["P", "4e", 0.1498, 0.0444, 0.7208], ["P", "4e", 0.2067, 0.1609, 0.0161], ["P", "4e", 0.4126, 0.6127, 0.208], ["O", "4e", 0.0531, 0.0111, 0.3397], ["O", "4e", 0.0666, 0.1533, 0.1339], ["O", "4e", 0.1621, 0.0744, 0.9051], ["O", "4e", 0.1729, 0.1221, 0.6193], ["O", "4e", 0.183, 0.2377, 0.9047], ["O", "4e", 0.1976, 0.6595, 0.1442], ["O", "4e", 0.3698, 0.5138, 0.2536], ["O", "4e", 0.4339, 0.1124, 0.4002], ["O", "4e", 0.4648, 0.1518, 0.113]], "relaxed_in": "r²SCAN+U (U = 1 eV on Cr)", "starting_structure": "a measured one from the Crystallography Open Database"}, "ground_state": {"method": "r²SCAN+U", "program": "dft", "energy_above_hull_meV_per_atom": 0, "magnetic_order": "antiferromagnetic", "kind_of_order_is_decided_in_this_method": false}, "notes_on_the_results": {"notes": ["The anisotropy is not settled, since the spins' response to spin–orbit coupling comes out unstable. An unstable response may be the method's fault, or the calculated collinear order may be no minimum.", "The remaining notes are on the crystal's structure and ground state.", "The magnetic order is undecided, since the lowest states are too close to rank with confidence.", "The gap depends on the order: in r²SCAN+U and on the same k-points, another state, with a net moment of 3.0 μB per formula unit, has a gap that is 0.07 eV narrower."]}, "run_times": {"this_calculation": ["r²SCAN single point with force-theorem magnetic anisotropy, stopped by an error, 3 runs (52 atoms, 12 k-points, spin-polarised): 88 s to 2.3 min each on 16 vCPUs (AMD EPYC), summing to 5.7 min."]}}